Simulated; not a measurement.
{"title": "First ligand exchange, on TiN(111), with a full layer of NH in the places of the next N: Zr(NMe₂)₄ binds at N–H and loses NMe₂ as HNMe₂", "sort": "first ligand exchange", "process": "Steps of this sort occur in a precursor's half-cycle of atomic layer deposition. These molecules and this surface are one of many combinations that were calculated for comparison, and need not be a working process.", "equation": "N–H* + Zr(NMe₂)₄ → N–Zr(NMe₂)₃* + HNMe₂", "notation": "A star marks what is bound to the surface. NMe₂ is dimethylamido.", "surface": "TiN(111), with a full layer of NH in the places of the next N", "molecules": ["Zr(NMe₂)₄, tetrakis(dimethylamido)zirconium (TDMAZ)", "HNMe₂, dimethylamine"], "series": [{"series": "on several surfaces: Zr(NMe₂)₄ binds at X–H and loses NMe₂ as HNMe₂", "what_changes": "the surface", "here": "TiN(111), with a full layer of NH in the places of the next N"}, {"series": "on TiN(111), with a full layer of NH in the places of the next N: M(NMe₂)₄ binds at N–H and loses NMe₂ as HNMe₂", "what_changes": "the central atom M", "here": "Zr"}, {"series": "on TiN(111), with a full layer of NH in the places of the next N: ZrL₄ binds at N–H and loses L as HL", "what_changes": "the ligand L", "here": "NMe₂"}, {"series": "on TiN(111), with a full layer of NH in the places of the next N: a precursor of Zr binds at N–H and loses NMe₂ as HNMe₂", "what_changes": "the rest of the precursor", "here": "Zr(NMe₂)₄"}], "method": {"slab": "The slab was cut from the bulk crystal, with 7 atomic layers, of which 4 are Ti. The lowest 3 are held at the bulk's places. A held layer of O covers its back. The cell has r²SCAN+rVV10's own lattice constants. The full, ordered layer is an idealised ending. For this record DFT relaxed all but the 48 held atoms of the slab's 120 (Ti₄₈N₄₈H₁₂O₁₂), in a periodic cell of 10.35 by 10.35 Å at 120° (0.93 nm²) that is 30 Å high.", "dft": "Plane-wave PAW DFT in our DFT code, with a cutoff of 540 eV (around which the plane waves fade out), a 3×3 mesh of k-points shifted from Γ by 0.5 and 0.5 of a step, Gaussian smearing of 0.2 eV and a dipole correction. Each gas is one molecule in a box, at the same cutoff. Structures were converged on r²SCAN+rVV10's own forces, to 0.03 eV/Å unless a doubt says otherwise, by our optimiser, in which a learned potential only chooses the next point. Each energy is then a single point with a search for lower electronic states, magnetic ones included. The values in rev-vdW-DF2 and RPBE are such single points on r²SCAN+rVV10's structures, and not those methods' own minima or saddles. RPBE has no dispersion term, so can put a state that dispersion binds, as it does a large adsorbed molecule, far too high.", "search": "Paths were searched with the potential PET-MAD (PET-MAD-S 1.6, learned from r²SCAN without spin), with D3(BJ) added. From 8 choices of reacting atoms it relaxed 224 poses with the bonds half made, tried to climb from 32 of them to saddles, and drove the bonds from 20 other starts, and found 33 paths, repeats included. The choices were of these sorts: at an NH bonded to three Ti, with that group's own hydrogen; at an NH bonded to three Ti, with the proton of a neighbour, an NH bonded to three Ti; at an NH bonded to three Ti, with that group's own hydrogen, from a start that also touches an NH bonded to three Ti. A second learned potential made 190 further searches for saddles and relaxed 200 poses of the adsorbed gas. 6 of the lowest paths were then tried in DFT. The record gives one that runs downhill from the gas if there is one, and otherwise the lowest, preferring those without side reactions. Each saddle has a negative curvature in DFT, and was followed down on both sides. A lower path, or another reaction altogether, may exist. Any barrier between the gas and the path's start wasn't searched for in DFT.", "zero_point_terms": "They are harmonic, from the vibrations of 18 atoms at and around the reacting bonds, with all the others held. Each is for r²SCAN+rVV10's own states, and needn't suit a method whose value is between others. None is given for a value whose free molecule isn't wholly among those atoms.", "warnings": "The optimiser's points go through the program's interface for dynamics, which can warn of a trajectory's energy whenever the search jumps to an unrelated structure. A real change of electronic state at a given structure shows against its single point, and is then listed as a doubt."}, "known_errors": ["This sort of step missed our check against measurements. Against 4 measured apparent activation energies, of silanes with silica's OH and of water with Al–CH₃, with zero-point terms added, r²SCAN+rVV10 was off by 0.27 eV on average (31% of their mean size), and too low in 2. On the same structures the error was 0.26 eV (30%) in HSE06-D3(BJ), 0.28 eV (33%) in rev-vdW-DF2, 0.48 eV (56%) in RPBE. Of 5 differences over 0.3 eV between those cases, r²SCAN+rVV10 had the right sign in 3, and was off by 0.45 eV (55%) on average. One reference was measured in supercritical CO₂, and one is our slope through two measured rates. No barrier of a metal precursor, or on a nitride, was checked. As a rough test of energies, one molecule's ligand exchanges in r²SCAN+rVV10 released this share of a whole cycle's measured heat, which includes the film's condensation: 72% for Al₂O₃.", "In 97 random steps of this kind, searched with one potential, a second search with twice the tries found a path more than 0.1 eV lower, or one with no barrier, in 16, where barriers averaged 0.9 eV. Three slower ones hadn't ended, and neither search can find a mechanism that wasn't among its routes.", "On our structures, mostly of non-metals, VASP's single points repeated 133 of r²SCAN+rVV10's barriers to 0.008 eV on average (1% of their mean size), and 159 reaction energies to 0.012 eV (1%). A finer k-mesh moved such values by under 0.01 eV on average (under 1%), and by 0.17 eV at most.", "Energies are electronic ones, extrapolated to no smearing, with no zero-point, thermal or entropy terms and no spin–orbit coupling. They hold for this slab and coverage, and the slab's size wasn't varied for this case."], "doubts": ["Some of these results are doubtful; see the notes after them."], "reacting_bonds": {"site_and_mechanism": "at an NH bonded to three Ti, with that group's own hydrogen", "bonds_to_form": ["H98–N123", "Zr121–N97"], "bonds_to_break": ["N97–H98"], "bonds_free_to_break_or_stay": ["Zr121–N123"]}, "outcome": "One saddle was found on the path.", "values": [{"quantity": "barrier", "definition": "The energy of the saddle less that of the adsorbed complex. The path itself starts 0.45 eV above the latter, and no barrier between those two was calculated.", "eV": {"r²SCAN+rVV10": 0.45, "rev-vdW-DF2": 0.57, "RPBE": 1.94}, "agreement": "The slab's 2 methods with dispersion span 0.12 eV, or 27% of r²SCAN+rVV10's value.", "zero_point_term_to_add_eV": {"r²SCAN+rVV10": -0.05}}, {"quantity": "saddle's energy from the gas", "definition": "The energy of the saddle less that of the reactants apart. It's negative where the saddle lies below the gas's level.", "eV": {"r²SCAN+rVV10": -0.53, "rev-vdW-DF2": -0.26, "RPBE": 2.74}, "agreement": "The slab's 2 methods with dispersion agree on the sign, and span 0.27 eV, or 51% of r²SCAN+rVV10's value. RPBE, without dispersion, has the opposite sign to r²SCAN+rVV10."}, {"quantity": "reverse barrier", "definition": "The energy of the saddle less that of the path's end.", "eV": {"r²SCAN+rVV10": 0.71, "rev-vdW-DF2": 0.62, "RPBE": 0.54}, "agreement": "The slab's 2 methods with dispersion span 0.09 eV, or 13% of r²SCAN+rVV10's value.", "zero_point_term_to_add_eV": {"r²SCAN+rVV10": -0.14}}, {"quantity": "largest rise", "definition": "Each method's own largest rise from one state to a later one, between the reactants and the products, among the states that it calculated. In r²SCAN+rVV10 it's from the adsorbed complex to the saddle.", "eV": {"r²SCAN+rVV10": 0.45, "rev-vdW-DF2": 0.57, "RPBE": 2.74}, "agreement": "The slab's 2 methods with dispersion span 0.12 eV, or 27% of r²SCAN+rVV10's value.", "zero_point_term_to_add_eV": {"r²SCAN+rVV10": -0.05}}, {"quantity": "adsorption energy", "definition": "The energy of the adsorbed complex less that of the reactants apart. It's negative where the gas binds, before it reacts. Only places near the reacting sites were searched.", "eV": {"r²SCAN+rVV10": -0.98, "rev-vdW-DF2": -0.83, "RPBE": 0.8}, "agreement": "The slab's 2 methods with dispersion agree on the sign, and span 0.15 eV, or 15% of r²SCAN+rVV10's value. RPBE, without dispersion, has the opposite sign to r²SCAN+rVV10."}, {"quantity": "reaction energy", "definition": "The energy of the products apart less that of the reactants apart. It's negative where the step releases energy. The surface after was relaxed from this path's end, and may not be in its lowest form.", "eV": {"r²SCAN+rVV10": -1.12, "rev-vdW-DF2": -0.89, "RPBE": 0.82}, "agreement": "The slab's 2 methods with dispersion agree on the sign, and span 0.23 eV, or 21% of r²SCAN+rVV10's value. RPBE, without dispersion, has the opposite sign to r²SCAN+rVV10."}, {"quantity": "reaction energy to the lowest product found", "definition": "The same equation's energy, to the lowest product of a separate search over sites and conformers, which a learned potential proposed and DFT relaxed. No path to that product was calculated. This case's series take this value. Its route or site, before it relaxed: at an NH bonded to three Ti, with the proton of a neighbour, an NH bonded to three Ti. In it N97 is bonded to Ti83, Ti79, Ti82 and Zr121; H98 is bonded to N103; N103 is bonded to H98, Ti84, Ti73 and Ti82; Zr121 is bonded to N150, N141, N123, N97, N91 and N95.", "eV": {"r²SCAN+rVV10": -1.51, "rev-vdW-DF2": -1.27, "RPBE": 0.58}, "agreement": "The slab's 2 methods with dispersion agree on the sign, and span 0.24 eV, or 16% of r²SCAN+rVV10's value. RPBE, without dispersion, has the opposite sign to r²SCAN+rVV10."}, {"quantity": "reaction energy before anything leaves", "definition": "The energy of the path's end less that of the reactants apart.", "eV": {"r²SCAN+rVV10": -1.24, "rev-vdW-DF2": -0.88, "RPBE": 2.19}, "agreement": "The slab's 2 methods with dispersion agree on the sign, and span 0.36 eV, or 29% of r²SCAN+rVV10's value. RPBE, without dispersion, has the opposite sign to r²SCAN+rVV10."}, {"quantity": "desorption energy of what leaves", "definition": "The energy of the products apart less that of the path's end. It includes the surface's relaxation afterwards, and no barrier to it was searched for.", "eV": {"r²SCAN+rVV10": 0.12, "rev-vdW-DF2": -0.01, "RPBE": -1.37}, "agreement": "The slab's 2 methods with dispersion lie on both sides of zero, and span 0.13 eV, or 108% of r²SCAN+rVV10's value. RPBE, without dispersion, has the opposite sign to r²SCAN+rVV10.", "zero_point_term_to_add_eV": {"r²SCAN+rVV10": -0.08}}], "rate_constants": {"about": "log₁₀ of rates in s⁻¹ over one saddle at one site, by harmonic transition-state theory. Each takes its method's energies, and r²SCAN+rVV10's quantum vibrations of the atoms that the zero-point terms cover, with those under 50 cm⁻¹ raised to that. The spread is that of the methods with dispersion. It isn't the whole error, since tunnelling, other paths, anharmonic motion and the other atoms' entropy are left out. None is given where a barrier is too low for the theory, or from a molecule that the method binds by under 3kT. They haven't been checked against measurements, and aren't rates of growth or etching.", "tables": [{"of": "From the adsorbed complex over the saddle. The molecule can desorb instead, so this doesn't rank gases by how readily they react.", "rates": [{"celsius": 100, "log10_per_second": {"r²SCAN+rVV10": 6.8, "rev-vdW-DF2": 5.3, "RPBE": null}, "spread_in_decades": 1.5}, {"celsius": 200, "log10_per_second": {"r²SCAN+rVV10": 7.9, "rev-vdW-DF2": 6.7, "RPBE": null}, "spread_in_decades": 1.2}, {"celsius": 300, "log10_per_second": {"r²SCAN+rVV10": 8.6, "rev-vdW-DF2": 7.6, "RPBE": null}, "spread_in_decades": 1.0}, {"celsius": 400, "log10_per_second": {"r²SCAN+rVV10": 9.1, "rev-vdW-DF2": 8.3, "RPBE": null}, "spread_in_decades": 0.8}]}]}, "states": {"about": "All of these are r²SCAN+rVV10's, unless a key names another method. An atom's number is its place in the cell, and a bonded neighbour is any atom within about 1.3 times the sum of the covalent radii, which at a saddle can be a mere contact. Energies count from the surface before the step, with any arriving gas far away. An imaginary wavenumber is from DFT's curvature along a direction that the optimiser's model gave, so its size is a lower limit. Stiff vibrations are the harmonic ones above 1300 cm⁻¹, of the atoms around the reacting bonds alone. Where a molecule has no bound empty level, its LUMO is a state of its box. The dipole is the whole cell's, and is positive where its positive end is on top.", "in_order": [{"state": "the surface before the step", "is": "a minimum", "lengths_Å": {"N97–H98": 1.01}, "stiff_vibrations_per_cm": [3509], "bonded_neighbours_Å": {"N97": "H98 1.01, Ti82 2.03, Ti79 2.03, Ti83 2.03", "H98": "N97 1.01"}, "bader_charges_e": {"N97": -1.45, "H98": 0.35}, "work_function_eV": 2.49, "dipole_e_Å": 1.76}, {"state": "the arriving gas", "is": "a molecule of ZrC₈H₂₄N₄", "lengths_Å": {"Zr121–N123": 2.06}, "bonded_neighbours_Å": {"Zr121": "N150 2.06, N132 2.06, N141 2.06, N123 2.06", "N123": "C124 1.44, C122 1.45, Zr121 2.06"}, "bader_charges_e": {"Zr121": 2.36, "N123": -1.26}, "homo_lumo_gap_eV": {"r²SCAN+rVV10": 4.14}}, {"state": "the adsorbed complex", "is": "a minimum off the path, the lowest that was found with the gas whole, which may lie at another site", "energy_eV": -0.98, "lengths_Å": {"Zr121–N123": 2.05, "N150–H88": 2.4, "H157–H86": 2.05}, "bonded_neighbours_Å": {"H86": "N85 1.01", "H88": "N87 1.02", "Zr121": "N123 2.05, N150 2.06, N132 2.07, N141 2.07", "N123": "C124 1.45, C122 1.45, Zr121 2.05", "N150": "C151 1.44, C149 1.45, Zr121 2.06", "H157": "C151 1.10"}, "bader_charges_e": {"H86": 0.35, "H88": 0.38, "Zr121": 2.35, "N123": -1.25, "N150": -1.25, "H157": 0.01, "sum over the atoms from the gas": 0.02}, "work_function_eV": 2.53, "dipole_e_Å": 1.74}, {"state": "the path's start", "is": "a minimum", "energy_eV": -0.54, "lengths_Å": {"H98–N123": 1.67, "Zr121–N97": 3.29, "N97–H98": 1.08, "Zr121–N123": 2.27}, "other_bonds_since_the_reactants": "N103–Zr121 formed"}, {"state": "the saddle", "is": "a saddle", "energy_eV": -0.53, "lengths_Å": {"H98–N123": 1.53, "Zr121–N97": 3.28, "N97–H98": 1.13, "Zr121–N123": 2.31}, "angles_deg": {"N97–H98–N123": 169, "Zr121–N123–H98": 86, "H98–N97–Zr121": 49, "N123–Zr121–N97": 53}, "imaginary_wavenumber_per_cm": 116, "bonded_neighbours_Å": {"N97": "H98 1.13, Ti79 1.97, Ti82 1.99, Ti83 2.01", "H98": "N97 1.13", "Zr121": "N141 2.09, N132 2.12, N150 2.20, N123 2.31, N103 2.36, N95 2.78, C140 2.79", "N123": "C124 1.45, C122 1.46, Zr121 2.31"}, "bader_charges_e": {"N97": -1.52, "H98": 0.47, "Zr121": 2.43, "N123": -1.17}, "work_function_eV": 3.4, "dipole_e_Å": 1.29, "other_bonds_since_the_reactants": "N95–Zr121 and N103–Zr121 formed"}, {"state": "the path's end", "is": "a minimum", "energy_eV": -1.24, "lengths_Å": {"H98–N123": 1.02, "Zr121–N97": 2.35, "N97–H98": 2.18, "Zr121–N123": 2.62}, "bonded_neighbours_Å": {"N97": "Ti79 1.99, Ti82 2.00, Ti83 2.01, Zr121 2.35", "H98": "N123 1.02", "Zr121": "N141 2.11, N132 2.12, N150 2.22, N97 2.35, N103 2.48, N123 2.62", "N123": "H98 1.02, C124 1.46, C122 1.47, Zr121 2.62"}, "bader_charges_e": {"N97": -1.58, "H98": 0.41, "Zr121": 2.44, "N123": -1.1}, "work_function_eV": 3.11, "dipole_e_Å": 1.44, "other_bonds_since_the_reactants": "N103–Zr121 formed"}, {"state": "the surface after the step", "is": "a minimum", "lengths_Å": {"Zr121–N97": 2.24}, "bonded_neighbours_Å": {"N97": "Ti83 1.97, Ti79 1.98, Ti82 2.03, Zr121 2.24", "Zr121": "N141 2.09, N132 2.10, N150 2.15, N97 2.24, N95 2.49, N103 2.70"}, "bader_charges_e": {"N97": -1.59, "Zr121": 2.43}, "work_function_eV": 3.2, "dipole_e_Å": 1.39, "other_bonds_since_the_reactants": "N95–Zr121 and N103–Zr121 formed"}, {"state": "the leaving gas", "is": "a molecule of C₂H₇N", "lengths_Å": {"H98–N123": 1.01}, "bonded_neighbours_Å": {"H98": "N123 1.01", "N123": "H98 1.01, C122 1.45, C124 1.45"}, "bader_charges_e": {"H98": 0.34, "N123": -1.03}, "homo_lumo_gap_eV": {"r²SCAN+rVV10": 5.15}}]}, "structures": {"about": "Positions in Å of the reacting groups and the atoms that hold them, with the vacuum along +z. The slab is periodic in its plane, so two bonded atoms may be printed a cell apart. The minima and saddles are r²SCAN+rVV10's.", "the path's start": "Ti79 0.89 7.46 14.31; Ti82 3.45 5.98 14.36; Ti83 3.45 8.96 14.25; N95 2.62 4.48 15.43; N97 2.59 7.49 15.33; H98 2.80 7.68 16.37; N103 5.14 5.94 15.56; Zr121 4.03 5.63 17.63; C122 1.69 7.79 18.34; N123 3.10 7.66 18.02; C124 3.78 8.81 18.59; H125 1.32 8.80 18.07; H126 1.09 7.06 17.81; H127 1.50 7.68 19.42; H128 3.32 9.76 18.25; H129 4.83 8.84 18.33; H130 3.71 8.82 19.69; C131 6.03 5.74 20.08; N132 5.71 6.25 18.76; C133 6.64 7.31 18.44; H134 5.82 6.49 20.86; H135 5.46 4.84 20.30; H136 7.10 5.49 20.16; H137 6.39 7.80 17.50; H138 7.68 6.92 18.36; H139 6.67 8.09 19.22; C140 2.60 5.05 19.93; N141 2.29 4.91 18.53; C142 0.97 4.38 18.35; H143 3.51 5.64 20.09; H144 2.76 4.08 20.43; H145 1.80 5.58 20.47; H146 0.69 4.37 17.30; H147 0.86 3.36 18.75; H148 0.21 5.00 18.88; C149 6.23 3.28 18.29; N150 4.84 3.60 18.04; C151 4.06 2.44 18.42; H152 6.86 4.17 18.14; H153 6.39 2.92 19.32; H154 6.59 2.49 17.62; H155 2.99 2.62 18.27; H156 4.34 1.55 17.82; H157 4.21 2.16 19.47", "the saddle": "Ti79 0.90 7.46 14.33; Ti82 3.44 5.99 14.36; Ti83 3.45 8.95 14.26; N95 2.63 4.48 15.44; N97 2.59 7.49 15.34; H98 2.81 7.68 16.43; N103 5.14 5.94 15.56; Zr121 4.00 5.58 17.60; C122 1.63 7.74 18.31; N123 3.03 7.64 17.94; C124 3.71 8.78 18.53; H125 1.24 8.75 18.11; H126 1.02 7.03 17.76; H127 1.47 7.55 19.39; H128 3.22 9.73 18.27; H129 4.75 8.84 18.24; H130 3.70 8.73 19.64; C131 5.97 5.75 20.06; N132 5.66 6.25 18.74; C133 6.58 7.31 18.43; H134 5.75 6.50 20.84; H135 5.42 4.84 20.29; H136 7.05 5.51 20.16; H137 6.34 7.79 17.48; H138 7.62 6.93 18.37; H139 6.59 8.10 19.20; C140 2.58 5.01 19.93; N141 2.26 4.88 18.52; C142 0.94 4.35 18.35; H143 3.48 5.62 20.08; H144 2.75 4.04 20.43; H145 1.77 5.54 20.47; H146 0.65 4.35 17.30; H147 0.83 3.32 18.74; H148 0.19 4.96 18.89; C149 6.22 3.28 18.30; N150 4.82 3.58 18.06; C151 4.05 2.41 18.43; H152 6.83 4.17 18.15; H153 6.39 2.92 19.33; H154 6.58 2.48 17.63; H155 2.98 2.59 18.30; H156 4.33 1.53 17.83; H157 4.22 2.12 19.48", "the path's end": "Ti79 0.93 7.46 14.38; Ti82 3.45 5.96 14.30; Ti83 3.43 8.92 14.34; N95 2.60 4.49 15.39; N97 2.63 7.41 15.40; H98 2.36 8.91 16.97; N103 5.13 6.01 15.47; Zr121 3.55 6.43 17.34; C122 1.10 8.82 18.53; N123 2.45 8.73 17.97; C124 3.30 9.77 18.56; H125 0.62 9.77 18.27; H126 0.50 7.98 18.17; H127 1.15 8.75 19.62; H128 2.80 10.74 18.58; H129 4.23 9.87 17.99; H130 3.56 9.49 19.58; C131 5.12 6.85 19.90; N132 5.12 7.25 18.51; C133 6.26 8.11 18.31; H134 4.81 7.66 20.58; H135 4.46 5.99 20.08; H136 6.13 6.55 20.22; H137 6.39 8.40 17.27; H138 7.19 7.61 18.63; H139 6.20 9.04 18.91; C140 1.89 6.15 19.80; N141 1.83 5.80 18.39; C142 0.76 4.85 18.22; H143 2.57 6.99 19.98; H144 2.23 5.30 20.42; H145 0.90 6.45 20.18; H146 0.76 4.43 17.22; H147 0.82 4.02 18.95; H148 -0.23 5.32 18.39; C149 5.83 4.32 18.32; N150 4.43 4.50 17.99; C151 3.72 3.34 18.47; H152 6.42 5.20 18.07; H153 5.97 4.14 19.40; H154 6.28 3.45 17.81; H155 2.66 3.37 18.21; H156 4.12 2.40 18.05; H157 3.78 3.23 19.57"}, "notes_on_the_results": {"doubts": ["The path's start lies 0.45 eV above the adsorbed complex. No path up to it was converged, so a higher saddle may lie there. Or a much easier way may start from that complex.", "In the saddle the molecule comes within 2.6 Å of its periodic image, so the values are those of a crowded layer."]}, "run_times": ["search for the step's paths with the learned potential PET-MAD and D3(BJ) (157 atoms): 9,923 s on 16 vCPUs (AMD EPYC).", "first guesses at the step's saddles with the learned potential PET-MAD and D3(BJ) (157 atoms): 977 s on 16 vCPUs (AMD EPYC).", "searches for saddles and their ends with a learned potential, and not DFT, 3 runs (157 atoms): 30 to 238 s each on one shared H100.", "turning groups about their bonds, with no energies: 4 s on 4 vCPUs (AMD EPYC).", "relaxations with a learned potential, and not DFT, 2 runs (147 to 157 atoms): 38 to 53 s each on one shared H100.", "checks of the proposed structures with the learned potential PET-MAD and D3(BJ), 2 runs (157 atoms): 90 to 1,571 s each on 8 vCPUs (AMD EPYC).", "r²SCAN+rVV10 relaxation in our DFT code, with the learned potential PET-MAD choosing the steps, 10 runs (120 to 157 atoms): 173 to 1,052 s each on 16 vCPUs (AMD EPYC, Intel Xeon).", "r²SCAN+rVV10 single point in our DFT code, with a search for lower electronic states, 13 runs (120 to 157 atoms): 682 to 2,191 s each on 16 vCPUs (AMD EPYC, AMD EPYC 9755, Intel Xeon, Intel Xeon 6975P-C).", "r²SCAN+rVV10 relaxation of a molecule in our DFT code, with the learned potential PET-MAD choosing the steps (37 atoms): 56 s on 16 vCPUs (AMD EPYC).", "r²SCAN+rVV10 single point of a molecule in our DFT code, with a search for lower electronic states (37 atoms): 48 s on 16 vCPUs (AMD EPYC).", "r²SCAN+rVV10 search for saddles and their ends in our DFT code, with the learned potential PET-MAD choosing the steps (157 atoms): 13,927 s on 16 vCPUs (Intel Xeon).", "search for the lowest product with the learned potential PET-MAD and D3(BJ) (157 atoms): 729 s on 16 vCPUs (AMD EPYC).", "r²SCAN+rVV10 relaxation of a molecule in our DFT code, with the learned potential PET-MAD choosing the steps, 2 runs (10 atoms): 17 to 68 s each on 8 vCPUs (AMD EPYC, Intel Xeon).", "r²SCAN+rVV10 single point of a molecule in our DFT code, with a search for lower electronic states, 2 runs (10 atoms): 19 to 62 s each on 8 vCPUs (AMD EPYC, Intel Xeon).", "rev-vdW-DF2 single point in our DFT code, with a search for lower electronic states, 2 runs (120 to 147 atoms): 381 to 837 s each on 16 vCPUs (AMD EPYC, Intel Xeon).", "RPBE single point in our DFT code, with a search for lower electronic states, 2 runs (120 to 147 atoms): 455 to 1,280 s each on 16 vCPUs (AMD EPYC, Intel Xeon Platinum 8259CL).", "rev-vdW-DF2 single point of a molecule in our DFT code, with a search for lower electronic states (37 atoms): 21 s on 16 vCPUs (AMD EPYC).", "RPBE single point of a molecule in our DFT code, with a search for lower electronic states (37 atoms): 14 s on 16 vCPUs (AMD EPYC).", "rev-vdW-DF2 single point of a molecule in our DFT code, with a search for lower electronic states (10 atoms): 17 s on 8 vCPUs (AMD EPYC).", "RPBE single point of a molecule in our DFT code, with a search for lower electronic states (10 atoms): 12 s on 8 vCPUs (AMD EPYC).", "rev-vdW-DF2 single points on 4 structures in our DFT code, with a search for lower electronic states (157 atoms): 2,358 s on 16 vCPUs (Intel Xeon).", "RPBE single points on 4 structures in our DFT code, with a search for lower electronic states (157 atoms): 2,348 s on 16 vCPUs (Intel Xeon).", "r²SCAN+rVV10 force constants by finite differences in our DFT code, 6 runs (37 to 157 atoms): 499 to 8,905 s each on 16 vCPUs (AMD EPYC, Intel Xeon).", "r²SCAN+rVV10 force constants by finite differences in our DFT code (10 atoms): 155 s on 8 vCPUs (AMD EPYC)."]}